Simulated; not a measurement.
{"formula": "FeHf2F11", "space_group": "Ibam", "property": "effective masses", "method": {"name": "r²SCAN+U without spin–orbit coupling or phonons, as the bare bands' conductivity masses, averaged over each edge's carriers at 300 K", "program": "The DFT code and BoltzTraP2 26.3.1"}, "notes": ["A carrier's mass is the harmonic mean over directions.", "The distance to the next band is the least at one k-point, among the states within 0.1 eV of the edge.", "The moments are held in their order, which a real crystal may have lost at 300 K. Another order, even of nearly the same energy, can halve or double a heavy mass.", "Values are capped at 50 mₑ. A heavier mass is only rough, and the interpolation's noise can make it far too light.", "These masses can depend strongly on the U, and with the same U two codes differed by a quarter in one of our tests. Real carriers in such a crystal may hop as small polarons, which are left out.", "The remaining notes are on the crystal's structure and ground state.", "In our tests on five chlorides and bromides, the gap in r²SCAN with a U was up to 1.5 eV too narrow. We have tested no fluoride, whose gap may be several eV too narrow.", "r²SCAN+U can choose the wrong magnetic order, or give one to a crystal that really has none."], "caution": "Some of these results are doubtful; see the notes after them.", "structure": {"cell": {"a": 7.748, "b": 9.57, "c": 10.095}, "sites": [["Fe", "4a", 0, 0, 0.25], ["Hf", "8j", 0.1265, 0.3112, 0], ["F", "4d", 0.5, 0, 0], ["F", "8j", 0.1375, 0.715, 0], ["F", "16k", 0.0805, 0.1395, 0.131], ["F", "16k", 0.2372, 0.4013, 0.152]], "relaxed_in": "r²SCAN+U (U = 2.5 eV on Fe)", "starting_structure": "a calculated one from the Alexandria database"}, "values": {"electron_mass_mₑ": "over 50", "electron_masses_by_direction_mₑ": {"along b": "over 50", "along a": "over 50", "along c": "over 50"}, "electron_density_of_states_mass_mₑ": 24, "effective_density_of_conduction_states_at_300_K_per_cm3": 2.9e+21, "distance_to_the_next_conduction_band_of_its_spin_eV": 0.0, "hole_mass_mₑ": 12, "hole_masses_by_direction_mₑ": {"along b": 7.6, "along a": 11, "along c": 25}, "hole_density_of_states_mass_mₑ": 12, "effective_density_of_valence_states_at_300_K_per_cm3": 1.1e+21, "distance_to_the_next_valence_band_of_its_spin_eV": 0.0}, "ground_state": {"method": "r²SCAN+U", "program": "dft", "energy_above_hull_meV_per_atom": 102, "magnetic_order": "antiferromagnetic"}, "notes_on_the_results": {"notes": ["Electrons: 91 mₑ along b, 140 along a and over 7800 along c, with a harmonic mean of 160. Their density-of-states mass, with all bands and valleys, is 23.8 mₑ. At the edge's own wavevector, the next band of its spin lies 0.04 eV higher. Among the states within 0.1 eV of the edge, that vertical distance falls to zero.", "The magnetic cell is twice as large as the crystal's primitive cell. That folds the bands, so the next band can be the same one, brought from another wavevector."], "on_the_method": {"known_error": "We have no test on magnets or on bands as narrow as its electrons' and holes', whose masses depend strongly on the functional and the U, and whose real carriers often hop as small polarons."}}, "run_times": {"this_property": ["r²SCAN+U single point with band energies, 11 runs (56 atoms, 48 k-points, spin-polarised): from 42 s (bands at 4 k-points) to 6.2 min (bands at 108 k-points) on 16 vCPUs, summing to 30 min.", "BoltzTraP2, band interpolation and Boltzmann transport (56 atoms, 58 bands, 195 irreducible k-points): 23 s on 4 vCPUs (AMD EPYC).", "Together these used 8.0 vCPU-hours."]}}